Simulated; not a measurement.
{"series": "Loss of NH3 from MF3(NH3) as a neutral molecule, in the gas", "what_changes": "the central atom, M", "about": "These values are gathered from the members' own records, and the series may have further members that aren't given here. A pair of members is compared in the methods that have both. The methods disagree on it if two put it in opposite orders, each by more than any stated margin, and it's otherwise too close to tell if one is within that margin. Signs are counted likewise. A percentage is null where the mean size is within the margin. Agreement between methods doesn't show that they're right.", "quantities": [{"quantity": "the reaction's enthalpy at 298 K, in kJ/mol", "methods_and_checks": ["Single points, in Gaussian bases, on PBE0-D3(BJ) structures, with shared vibrational and spin–orbit terms. CCSD(T) is in a triple-zeta basis, with MP2's correction to quadruple zeta. A member may never have been made. The check that follows covers only the members that are marked as within it. On 25 measured binding enthalpies of neutral ligands (mostly CO on transition metals, and amines and ethers on group 13), ωB97M-V is off by a mean of 13 kJ/mol (12%), and misses the marks that were set beforehand."], "members": [{"member": "BF3(NH3)", "note": "It's within the check.", "ωB97M-V": 84.3, "PBE0-D3(BJ)": 88.7, "r²SCAN-D4": 88.3, "ωB97M(2)": 84.1, "CCSD(T)": 82.3}, {"member": "AlF3(NH3)", "note": "It's within the check.", "ωB97M-V": 164.1, "PBE0-D3(BJ)": 167.0, "r²SCAN-D4": 168.8, "ωB97M(2)": 163.8, "CCSD(T)": 162.9}, {"member": "GaF3(NH3)", "note": "It's within the check.", "ωB97M-V": 150.7, "PBE0-D3(BJ)": 151.4, "r²SCAN-D4": 155.2, "ωB97M(2)": 151.8, "CCSD(T)": 154.3}, {"member": "InF3(NH3)", "note": "It's within the check.", "ωB97M-V": 138.0, "PBE0-D3(BJ)": 137.0, "r²SCAN-D4": 139.2, "ωB97M(2)": 139.4, "CCSD(T)": 139.3}], "agreement": {"margin": 4.0, "all methods": {"on_each_member's_sign": {"agree": 4, "disagree": 0}, "on_each_pair's_order": {"agree": 6, "disagree": 0}}, "PBE0-D3(BJ) against ωB97M-V": {"on_each_member's_sign": {"agree": 4, "disagree": 0}, "on_each_pair's_order": {"agree": 6, "disagree": 0}, "mean_difference": 1.75, "mean_absolute_difference_as_percent_of_the_mean_size": 1.7, "mean_absolute_difference_in_changes_between_members_as_percent_of_their_mean_size": 7.3}, "r²SCAN-D4 against ωB97M-V": {"on_each_member's_sign": {"agree": 4, "disagree": 0}, "on_each_pair's_order": {"agree": 6, "disagree": 0}, "mean_difference": 3.6, "mean_absolute_difference_as_percent_of_the_mean_size": 2.7, "mean_absolute_difference_in_changes_between_members_as_percent_of_their_mean_size": 4.4}, "ωB97M(2) against ωB97M-V": {"on_each_member's_sign": {"agree": 4, "disagree": 0}, "on_each_pair's_order": {"agree": 6, "disagree": 0}, "mean_difference": 0.5, "mean_absolute_difference_as_percent_of_the_mean_size": 0.6, "mean_absolute_difference_in_changes_between_members_as_percent_of_their_mean_size": 2.5}, "CCSD(T) against ωB97M-V": {"on_each_member's_sign": {"agree": 4, "disagree": 0}, "on_each_pair's_order": {"agree": 6, "disagree": 0}, "mean_difference": 0.425, "mean_absolute_difference_as_percent_of_the_mean_size": 1.5, "mean_absolute_difference_in_changes_between_members_as_percent_of_their_mean_size": 7.7}}}, {"quantity": "the length of the bond that breaks, in Å", "methods_and_checks": ["Relaxed in PBE0-D3(BJ), in the DFT code. On 33 measured gas-phase bond lengths, PBE0-D3(BJ) is off by a mean of 0.009 Å (0.5%), and passes the marks that were set beforehand."], "members": [{"member": "BF3(NH3)", "PBE0-D3(BJ)": 1.67}, {"member": "AlF3(NH3)", "PBE0-D3(BJ)": 1.994}, {"member": "GaF3(NH3)", "PBE0-D3(BJ)": 2.042}, {"member": "InF3(NH3)", "PBE0-D3(BJ)": 2.264}]}]}